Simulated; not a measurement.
{"material": "amorphous Ge₂₈Ga₂₆Se₄₆", "family": "selector and phase-change alloys", "design": {"base": "Se", "second": "Ge", "second_percent": 28, "third": "Ga", "third_percent": 26, "fourth": null, "fourth_percent": 0}, "nominal_atomic_percent": {"Ga": 26.0, "Ge": 28.0, "Se": 46.0}, "method": "A learned potential (a NEP) cooled 6 melts of about 100 atoms (starting temperature 1200 K) at 0.7 K/ps, under 0.3 GPa, and another, PET-MAD, annealed them. r²SCAN+rVV10 then relaxed each glass's atoms and volume at 0 K. The melts were cooled under a load, which was chosen to bring six trial glasses near their measured densities. So fast a quench leaves more disorder than a real glass has, and the composition may really crystallise or unmix. VASP then calculated the cells in r²SCAN+rVV10 at one k-point, without spin. A cell counts as relaxed if no force is over 0.15 eV/Å. A learned potential proposes how the ions follow a strain or a field, and directions in which it slides are pinned. That can leave one cell's modulus a fifth too high. The moduli are Voigt's averages, an upper bound. Neighbours are counted within 0.4 Å of the sum of their covalent radii but not across four-membered rings, and their means are over the atoms. The mean bond length averages each kind of bond's median. The formation energy is from the elements' crystals and molecules, whose runs had their own cutoff and k-meshes, with no correction. The electrons' responses are plain r²SCAN's. The spectrum is of independent electrons on a finer mesh, with the empty bands raised by HSE06's shift. Tauc's line is fitted where α is 100,000 to 400,000 per cm. The index is at 1550 nm, from that spectrum alone. The index leaves out the defects' absorption, below the Tauc gap or under 0.25 eV in r²SCAN. A nearly gapless cell's index can be a fifth from the others'.", "check_against_measurements": {"summary": "Against measurements on chalcogenide films and glasses, this method's mean error, and its root-mean-square error in a change, were: density 3% low and 4% (32 cases, and 1 with no value); Young's modulus 14% low and 20% (32 cases); index 7% high and 11% (18 cases); dielectric constant κ 4% high and 24% (8 cases, and 2 with no value); Tauc gap 22% low and 29% (27 cases). Over amorphous materials of all sorts, they were 1% high and 2% for 50 bond lengths, and 1% high and 13% for 53 coordination numbers. Between like materials the Tauc gap did no better than predicting no change. There were too few cases to judge dielectric constant κ. No formation energy or thermal conductivity was compared.", "properties": {"density": {"bar": "met", "least_change_taken_as_resolved": "10%"}, "Young's modulus": {"bar": "missed, with an error in a change of 20%, against a bar of 13% and 44% for predicting no change", "least_change_taken_as_resolved": "22%"}, "refractive index": {"bar": "missed, with an error in a change of 11%, against a bar of 3.5% and 22% for predicting no change", "least_change_taken_as_resolved": "13%"}, "mean bond length": {"bar": "missed, with an error in a change of 2.7% among films, against a bar of 2% and 22% for predicting no change", "least_change_taken_as_resolved": "4%"}, "mean coordination number": {"bar": "missed, with an error in a change of 13% (15% among films), against a bar of 10% and 69% for predicting no change", "least_change_taken_as_resolved": "17%"}}, "failed": {"Tauc gap, between like materials": "an error in a change of 29%, against a bar of 9% and 24% for predicting no change"}}, "remarks": ["Tauc's line is fitted to the cells' mean r²SCAN spectrum of independent electrons, raised by that much, where α is 100,000 to 400,000 cm⁻¹."], "density_g_per_cm3": {"mean": 4.897, "standard_error": 0.031, "cells": 6}, "youngs_modulus_gpa": {"mean": 45.626, "standard_error": 1.105, "cells": 6}, "refractive_index": {"mean": 3.336, "standard_error": 0.083, "cells": 4}, "static_dielectric_constant": {"mean": 14.917, "standard_error": 0.996, "cells": 3}, "tauc_gap_ev": {"mean": 0.978, "standard_error": 0.029, "cells": 4}, "mean_coordination": {"mean": 3.323, "standard_error": 0.01, "cells": 6}, "mean_bond_length_angstrom": {"mean": 2.471, "standard_error": 0.004, "cells": 6}, "formation_energy_ev_per_atom": {"mean": -0.324, "standard_error": 0.005, "cells": 6}, "reuss_lower_bound_on_youngs_modulus_gpa": 43.706, "neighbours": {"Ga": {"Ga": {"number": 0.051, "median_distance_angstrom": 2.409}, "Ge": {"number": 0.577, "median_distance_angstrom": 2.472}, "Se": {"number": 3.353, "median_distance_angstrom": 2.453}}, "Ge": {"Ga": {"number": 0.536, "median_distance_angstrom": 2.472}, "Ge": {"number": 1.881, "median_distance_angstrom": 2.503}, "Se": {"number": 1.321, "median_distance_angstrom": 2.49}}, "Se": {"Ga": {"number": 1.895, "median_distance_angstrom": 2.453}, "Ge": {"number": 0.804, "median_distance_angstrom": 2.49}}}, "spectrum": {"note": "Near and below the gap it includes the defect states that so fast a quench leaves.", "photon_energy_ev": [0.5, 1.0, 1.5, 2.0, 2.5, 3.0, 3.5, 4.0], "epsilon_2": [0.003, 1.63, 3.123, 4.731, 6.728, 7.746, 9.222, 10.525]}, "notes_on_the_results": {"remarks": ["Cell 4 gave no response to a field. The electrons didn't reach self-consistency.", "HSE06's highest filled and lowest empty levels at Γ, which may be a defect's, lie 1.22, 1.06, 1.00, 0.77 eV apart in the cells. It puts the six levels on each side of the gap 0.37 eV further apart, on average, than r²SCAN does.", "The cells' own indices are 3.304, 3.253, 3.208, 3.569, and those cells' mean density is 4.856 g/cm³."]}, "run_times": ["melt and quench on a learned NEP in LAMMPS, and an anneal on PET-MAD-S 1.6, 6 runs (100 atoms): 1,134 to 1,376 s each on 4 vCPUs (AMD EPYC).", "r²SCAN+rVV10 relaxation in VASP, 6 runs (100 atoms): 619 to 1,155 s each on 16 vCPUs (AMD EPYC, Intel Xeon).", "r²SCAN response to a field in VASP, 3 runs (100 atoms): 1,543 to 2,478 s each on 16 vCPUs (AMD EPYC).", "r²SCAN+rVV10 force constants in VASP, 3 runs (100 atoms): 629 to 851 s each on 16 vCPUs (AMD EPYC).", "r²SCAN+rVV10 elastic constants in VASP, 6 runs (100 atoms): 654 to 1,110 s each on 16 vCPUs (AMD EPYC, Intel Xeon).", "HSE06 levels in VASP, 4 runs (100 atoms): 163 to 248 s each on 16 vCPUs (AMD EPYC).", "r²SCAN optical spectrum in VASP, 4 runs (100 atoms): 408 to 482 s each on 16 vCPUs (AMD EPYC, Intel Xeon).", "r²SCAN response to a field in VASP, with no result: 8,606 s on 16 vCPUs (AMD EPYC)."]}